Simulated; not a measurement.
{"fragment": "Ni(cyclo[CCHCHCHCH])(NO)", "formula": "NiC5H4NO", "face": "NiAl(100)", "about": "Part of a network of reactions for the thermal atomic layer deposition of NiAl on itself. The slab was cut from the crystal at rev-vdW-DF2's lattice (a = 2.881 Å), and is 8.6 Å thick, with its lowest 57% of atoms held and Al outermost. In rev-vdW-DF2 its surface energy is 26% above that of the lowest face that was tried, (110), at chemical potentials midway between those of the film's equilibria with its two neighbouring solids. In rev-vdW-DF2's tests of this slab with Cl, CO and an adatom, a finer k-mesh than the energies' moved an energy of adsorption by up to 0.02 eV (1.4%), a wider cell (where the site was the same) by 0.007 eV (0.4%), and more held layers by 0.03 eV (1.9%), where the percentages are of those energies' mean size.", "method": "Plane-wave PAW DFT. rev-vdW-DF2 made the structures and vibrations, from starts that learned potentials proposed, and r²SCAN+rVV10, optB88-vdW and RPBE are single points on those structures. optB88-vdW is close kin to rev-vdW-DF2, so their agreement shows little, and RPBE has no dispersion, so it binds large fragments too weakly. A star marks what is adsorbed. Each fragment is alone in its cell on a clean face, where a film that grows is crowded and rough. Energies are electronic, with no zero-point energy unless they say so. The slab is Al48Ni36, with its lowest 48 atoms held, in a cell of 1.00 nm² by 27.5 Å, with a dipole correction. Its k-mesh is 2×2 shifted for structures and 3×3 shifted for energies, which are extrapolated from a Gaussian smearing of 0.2 eV. Each energy had a search for lower electronic states. rev-vdW-DF2's also tested for a magnet, and the other methods have spin only where it found one. Free molecules and solids were relaxed in rev-vdW-DF2 too, in cells and meshes of their own, and each method has one cutoff for them and the slab. Atoms count as bonded within 1.22 times the sum of their covalent radii plus 0.1 Å, and hollows of different stacking aren't told apart. Wavenumbers are with the slab held still, so by the reduced mass the stretch of a bond to one of its atoms is too low, by up to about half where that atom is much the lighter.", "search": "The learned potential PET-MAD relaxed 112 starts, which were made by docking it at random sites. It then tried 96 changes to the lowest. Another learned potential relaxed 144 more starts. DFT relaxed 4 of the proposed structures.", "known_errors": ["Against 9 binding energies of H, O and small molecules on Ru, Rh and Ir, derived from measurements, the mean absolute error was 0.33 eV (29% of the mean size) in rev-vdW-DF2, 0.49 (43%) in r²SCAN+rVV10, 0.33 (29%) in optB88-vdW and 0.29 (25%) in RPBE. In rev-vdW-DF2, all of them were too strong. RPBE's error is mostly that of NH₃ and two alkanes, which it binds too weakly or not at all. In rev-vdW-DF2, 7 differences between them of over 0.2 eV (0.61 on average) were 25% off, and 100% had the right sign. So rev-vdW-DF2 missed our pass mark (0.2 eV and 25%, with differences under 50% off and 85% right in sign). Trends between faces are barely tested. No measured case had a halogen, a precursor or a large ligand, or was on Mo or a compound.", "In all 26 whole reactions that were checked against tabulated enthalpies (of metal halides, carbonyls and RuO₄), all four methods put the way from the gaseous precursor to the film too far uphill, by a mean 1.6 to 1.9 eV a molecule (47% to 57% of the mean size). Their spread doesn't show this error, and how it's shared among the steps is unknown.", "A random 75 early fragments were searched again, about three times as hard and from another seed. In rev-vdW-DF2 that found a state over 0.1 eV lower (3% of a mean formation energy) in 6 of them, by at most 0.8 eV. The larger ones among them had had about 50 to 65 starts on PET-MAD, where later ones have 112."], "first_starts_that_became_something_else_on_PET-MAD": {"Ni(cyclo[CCHCHCHCH])N* + O*": 54, "Ni(cyclo[CCHCHCHCH])* + N* + O*": 11, "Ni(cyclo[CCCHCHCH])(NO)* + H*": 2, "Ni(NO)* + cyclo[CCCHCHCH]* + H*": 2, "others": 2}, "formation_energy_eV": {"reaction": "Ni(solid) + 5 CH4(g) + NH3(g) + H2O(g) → Ni(cyclo[CCHCHCHCH])(NO)* + 10.5 H2(g)", "rev-vdW-DF2": 5.62, "r²SCAN+rVV10": 6.51, "optB88-vdW": 5.35, "RPBE": 7.61, "range": "2.26 eV, 36% of their mean size (1.16 eV without RPBE)", "signs": "agree"}, "in_rev-vdW-DF2": {"bonded": "Ni to 3 Al; C to 1 Al (×3); N to 1 Al; O to 1 Al", "bonds_to_the_slab_Å": {"Ni1–Al(s)": [2.28, 2.4, 2.94], "C2–Al(s)": [2.2], "C3–Al(s)": [2.39], "C9–Al(s)": [2.22], "N11–Al(s)": [1.9], "O12–Al(s)": [1.83]}, "own_bonds_Å": {"Ni1–C2": 1.95, "C2–C3": 1.45, "C3–C5": 1.44, "C5–C7": 1.4, "C2–C9": 1.46, "C7–C9": 1.45, "Ni1–N11": 1.83, "Ni1–O12": 2.21, "N11–O12": 1.48}, "bader_charge_e": -3.35, "bader_charges_e": {"Ni1": -0.21, "C2": -0.48, "C3": -0.34, "C5": -0.13, "C7": -0.17, "C9": -0.43, "N11": -0.88, "O12": -0.94}, "work_function_eV": {"clean": 4.22, "with_it": 4.35}, "largest_move_of_a_slab_atom_Å": 0.19, "poses_and_their_eV_above_it_on_the_structures_mesh": [["Ni to 3 Al; C to 1 Al (×3); N to 1 Al; O to 1 Al", 0.0], ["Ni to 3 Al; C to 1 Al (×3); N to 2 Al; O to 1 Al", 0.15]], "structure_Å": "Ni1 0.00 0.00 1.66; C2 -1.87 -0.48 1.92; C3 -2.38 -1.83 2.10; H4 -1.72 -2.68 2.32; C5 -3.78 -1.79 2.41; H6 -4.39 -2.65 2.70; C7 -4.21 -0.46 2.36; H8 -5.20 -0.10 2.66; C9 -3.06 0.37 2.04; H10 -2.99 1.42 2.35; N11 1.82 -0.18 1.68; O12 1.49 -1.62 1.81; Al(s) -1.24 -0.52 -0.18; Al(s) 1.22 -2.16 0.08; Al(s) 0.26 1.80 0.10; Al(s) -2.72 -2.86 -0.03; Al(s) -3.58 0.99 -0.03; Al(s) 2.77 0.25 0.09"}, "doubts": ["Some of these results are doubtful; see the notes after them."], "notes_on_the_results": {"doubts": ["It has a ring that lies on the slab, and holds its Ni by only one carbon, so it's well on the way to splitting.", "In DFT 1 of its 4 starts didn't stay whole, and the lowest of those became Ni(cyclo[CCHCHCHCH])* + N* + O*, so this minimum may be a high and short-lived one, whose energy is no guide to how strongly the face binds it."]}, "run_times": ["a search for a fragment's poses with the learned potential PET-MAD (96 atoms): 886 s on 16 vCPUs (AMD EPYC).", "relaxations with a learned potential, and not DFT (96 atoms): 29 s on one shared H100.", "rev-vdW-DF2 relaxation of a slab, 5 runs (84 to 96 atoms): 53 to 324 s each on 16 vCPUs (AMD EPYC, Intel Xeon).", "rev-vdW-DF2 single point on a slab, with a search for lower electronic states, 3 runs (84 to 96 atoms): 37 to 688 s each on 16 vCPUs (AMD EPYC, Intel Xeon).", "r²SCAN+rVV10 single point on a slab, with a search for lower electronic states, 2 runs (84 to 96 atoms): 130 to 254 s each on 16 vCPUs (AMD EPYC, Intel Xeon).", "optB88-vdW single point on a slab, with a search for lower electronic states, 2 runs (84 to 96 atoms): 73 to 87 s each on 16 vCPUs (Intel Xeon).", "RPBE single point on a slab, with a search for lower electronic states, 2 runs (84 to 96 atoms): 44 to 174 s each on 16 vCPUs (Intel Xeon).", "rev-vdW-DF2 force constants of an adsorbate by finite differences in the DFT code, 2 runs (96 atoms): 1,143 to 1,259 s each on 16 vCPUs (Intel Xeon)."]}